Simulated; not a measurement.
{"formula": "La2(SeO4)3", "space_group": "R-3c", "property": "electronic permittivity and Born charges", "method": {"name": "HSE06 perturbation theory, with the ions held, on the structure from r²SCAN", "program": "dft", "known_error": "In our tests of HSE06 on 19 crystals without moments, the electronic permittivity was typically 2% from the measured one, and at worst 35% too low."}, "notes": ["The indices and the reflectance, at normal incidence, hold well below the gap and above the vibrations, and the polarisability is by Clausius and Mossotti's relation. A single permittivity is a mean over directions, and the single index and the reflectance follow from the mean electronic permittivity. The principal indices are listed lowest first, and the birefringence is their spread.", "Tensors have x along a and y in the plane of a and b, and a Born tensor is that of the atom at its site's listed position, with a row for each direction of the field. An element's sites are numbered in the structure's order.", "The structure's stability wasn't tested in HSE06.", "The remaining notes are on the crystal's structure and ground state.", "The gap in r²SCAN is typically 20 to 30% too narrow, by our tests."], "caution": "Some of these results are doubtful; see the notes after them.", "structure": {"cell": {"a": 10.018, "c": 25.854}, "sites": [["La", "12c", 0, 0, 0.1426], ["Se", "18e", 0.2806, 0, 0.25], ["O", "36f", 0.0338, 0.2161, 0.9065], ["O", "36f", 0.0323, 0.2033, 0.1992]], "relaxed_in": "r²SCAN", "starting_structure": "a guess, made by putting other elements into another crystal's structure, and relaxing or resizing it with learned potentials"}, "values": {"electronic_permittivity": 2.33, "refractive_index": 1.52, "principal_refractive_indices": [1.513, 1.531, 1.531], "birefringence": 0.018, "reflectance_below_the_gap": 0.043, "electronic_polarisability_Å3_per_formula_unit": 27.4, "electronic_permittivity_tensor": [[2.34, 0, 0], [0, 2.34, 0], [0, 0, 2.29]], "born_charges_e": [{"site": "La", "mean": 4.52, "tensor": [[4.57, -0.14, 0], [0.14, 4.57, 0], [0, 0, 4.4]]}, {"site": "Se", "mean": 3.74, "tensor": [[4.02, 0, 0], [0, 3.61, -0.28], [0, -0.73, 3.58]]}, {"site": "O1", "mean": -1.74, "tensor": [[-1.2, 0.67, 0.33], [0.72, -2.74, -0.77], [0.45, -0.91, -1.29]]}, {"site": "O2", "mean": -1.63, "tensor": [[-1.24, 0.5, 0.53], [0.48, -1.68, -0.89], [0.45, -0.88, -1.97]]}]}, "ground_state": {"method": "r²SCAN", "program": "dft", "energy_above_hull_meV_per_atom": 31, "magnetic_order": "none"}, "notes_on_the_results": {"notes": ["Those differ slightly, which adds to the error of any difference between the runs, and can by itself fail a check.", "The field's k-mesh was a little too coarse. So HSE06's response is corrected by two thirds of the change that r²SCAN shows from that mesh to a converged one, since HSE06's electronic permittivity changed by about that share in our tests. Uncorrected, the mean electronic permittivity is 2.31.", "The remaining notes are on the crystal's structure and ground state.", "The crystal lies 31 meV per atom above another structure of this formula, one built by analogy with a form of Pr₂S₃O₁₂, in space group C2/c."]}, "run_times": {"this_property": ["HSE06 single point (34 atoms, 4 k-points): 15 s on 16 vCPUs (AMD EPYC).", "HSE06 DFPT permittivity and Born charges with their ground state (34 atoms, 4 k-points): 8.6 min on 32 vCPUs (AMD EPYC).", "r²SCAN DFPT permittivity and Born charges with their ground state (34 atoms, 4 k-points): 1.7 min on 16 vCPUs (AMD EPYC).", "r²SCAN DFPT permittivity and Born charges with their ground state (34 atoms, 16 k-points, further k-points of its own for the field's response): 32 s on 16 vCPUs (AMD EPYC).", "Together these used 5.2 vCPU-hours."]}}